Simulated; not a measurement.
{"step": "Ta(HF)(NH)F4* → Ta(NH)F4* + HF*", "face": "ε-TaN(10-11)", "about": "Part of a network of reactions for the thermal atomic layer deposition of TaN on itself. The slab was cut from the crystal at rev-vdW-DF2's lattice (a = 5.210, c = 2.913 Å), and is 9.2 Å thick, with its lowest 58% of atoms held and N outermost. In rev-vdW-DF2 it had the lowest surface energy of 12 endings with the film's own formula, of 4 low-index faces that aren't polar, each in its smallest cell. In rev-vdW-DF2's tests of this slab with Cl, CO and an adatom, a finer k-mesh than the energies' moved an energy of adsorption by up to 0.02 eV (0.7%), a wider cell (where the site was the same) by 0.006 eV (0.3%), and more held layers by 0.03 eV (1.1%), where the percentages are of those energies' mean size. Vibrations are taken on a rigid slab, so by the reduced mass the stretch of a bond to one of its N, other than H's, can be a quarter or more too low. The film is taken to be this form of the crystal, though it may grow in another, or be amorphous.", "method": "Plane-wave PAW DFT in our DFT code. rev-vdW-DF2 made the structures and vibrations, from starts that learned potentials proposed, and r²SCAN+rVV10, optB88-vdW and RPBE are single points on those structures. optB88-vdW is close kin to rev-vdW-DF2, so their agreement shows little, and RPBE has no dispersion, so it binds large fragments too weakly. A star marks what is adsorbed. Each fragment is alone in its cell on a clean face, where a film that grows is crowded and rough. Energies are electronic, with no zero-point energy unless they say so. The slab is Ta48N48, with its lowest 56 atoms held, in a cell of 1.12 nm² by 27.5 Å, with a dipole correction. Its k-mesh is 2×2 shifted for structures and 3×3 shifted for energies, which are extrapolated from a Gaussian smearing of 0.2 eV. Each energy had a search for lower electronic states. rev-vdW-DF2's also tested for a magnet, and the other methods have spin only where it found one. Wavenumbers are with the slab held still, so by the reduced mass the stretch of a bond to one of its atoms is too low, by up to about half where that atom is much the lighter. Reactants and products are each at their lowest found, and apart, from runs that aren't among those timed here. Atoms count as bonded within 1.22 times the sum of their covalent radii plus 0.1 Å, and hollows of different stacking aren't told apart.", "search": "The learned potential PET-MAD began 18 scans and 40 guesses with the bonds half made, and refined the lowest, which it also tried at 24 other places. Another learned potential climbed from 32 copies of the lowest tops. DFT tried 4 of the lowest paths, and a lower one may exist. Moves between sites and conformers are taken to be faster than the step. One calculator jumped between all these structures, which is the likely cause of any warning on its trajectory's energy.", "known_errors": ["Against 15 barriers of small molecules on Ru, Rh, Ir and NiAl, derived from measurements (three are those of functionals that match molecular beams, one of them RPBE), the mean absolute error was 0.41 eV (46% of the mean size) in rev-vdW-DF2, 0.50 (55%) in r²SCAN+rVV10, 0.35 (39%) in optB88-vdW and 0.16 (18%) in RPBE. On average rev-vdW-DF2 put the 7 from the gas 0.56 eV (77%) too low, the 5 splittings on the surface 0.29 eV (31%) too low and the 3 recombinations 0.28 eV (22%) too high. In rev-vdW-DF2, 29 differences between them of over 0.2 eV (0.87 on average) were 58% off, and 86% had the right sign. So rev-vdW-DF2 missed our pass mark (0.2 eV and 25%, with differences under 50% off and 85% right in sign). RPBE met it. Trends between faces are barely tested. No measured case had a halogen, a precursor or a large ligand, or was on Mo or a silicide.", "In all 26 whole reactions that were checked against tabulated enthalpies (of metal halides, carbonyls and RuO₄), all four methods put the way from the gaseous precursor to the film too far uphill, by a mean 1.6 to 1.9 eV a molecule (47% to 57% of the mean size). Their spread doesn't show this error, and how it's shared among the steps is unknown.", "A random 162 steps were searched again on PET-MAD alone, about three times as hard and from another seed. In rev-vdW-DF2 its top was over 0.1 eV lower (about 14% of a typical barrier) in 24, and that much higher in 11. Only 10 of the lower ones were converged saddles that lead to the products, and those were at most 0.5 eV lower.", "As a test of the program alone, VASP made r²SCAN+rVV10 single points on the same structures for 1099 steps of smaller fragments without spin. Its barriers differed from our DFT code's by a mean 0.004 eV (0.6% of their mean size), and by at most 0.03."], "outcome": "In DFT a rough band between a minimum of the reactants and one of the products showed no saddle above both, so the top is the highest minimum on it.", "top_above_the_reactants_eV": {"rev-vdW-DF2": 0.03, "r²SCAN+rVV10": 0.1, "optB88-vdW": 0.05, "RPBE": -0.13, "range": "0.23 eV, of values near zero (0.07 eV without RPBE)"}, "rates": {"about": "By transition-state theory, at kT/h over the highest in free energy of the top and the two sides, with no tunnelling, diffusion or count of equivalent paths. Where two fragments meet, a constant is per site, and is to be multiplied by both coverages. The adsorbate's atoms vibrate harmonically on a rigid slab, with imaginary modes and those under 50 cm⁻¹ raised to that, which understates the entropy of what is loosely bound.", "°C": [200, 300, 400], "forward": {"rev-vdW-DF2_zero_point_change_to_the_top_eV": 0.0, "rev-vdW-DF2_prefactor_over_the_top_at_300_°C_per_s": "2.4e+13", "log10_rate_constant_per_s": {"rev-vdW-DF2": [13.0, 13.1, 13.1], "r²SCAN+rVV10": [12.2, 12.5, 12.7], "optB88-vdW": [12.8, 13.0, 13.1], "RPBE": [13.0, 13.1, 13.1], "range": [0.8, 0.6, 0.4], "range_without_RPBE": [0.8, 0.6, 0.4]}}}, "in_rev-vdW-DF2": {"apart": {"Ta(HF)(NH)F4*": "Ta to 1 N and 2 Ta; F to 1 Ta (×2); N to 2 Ta", "Ta(NH)F4*": "Ta to 1 N and 2 Ta; F to 1 Ta (×2); N to 2 Ta"}, "along_the_path": {"before": {"eV_against_the_top_on_the_structures_mesh": -0.03, "parting_Ta1–F2_Å": 2.72, "bonded": "Ta to 1 N and 2 Ta; F to 1 Ta (×2); N to 2 Ta"}, "top": {"eV_against_the_top_on_the_structures_mesh": 0.0, "parting_Ta1–F2_Å": 4.0, "bonded": "Ta to 1 N and 2 Ta; F to 1 Ta (×2); N to 2 Ta"}, "after": {"eV_against_the_top_on_the_structures_mesh": 0.0, "parting_Ta1–F2_Å": 4.0, "bonded": "Ta to 1 N and 2 Ta; F to 1 Ta (×2); N to 2 Ta"}}, "at_the_top": {"bonds_to_the_slab_Å": {"Ta1–N(s)": [2.1], "Ta1–Ta(s)": [2.99, 3.0], "F5–Ta(s)": [2.14], "F7–Ta(s)": [2.06], "N8–Ta(s)": [2.12, 2.25]}, "own_bonds_Å": {"F2–H3": 0.94, "Ta1–F4": 1.93, "Ta1–F5": 2.15, "Ta1–F6": 1.89, "Ta1–F7": 2.08, "Ta1–N8": 2.02, "N8–H9": 1.03}, "bader_charge_e": -1.16, "bader_charges_e": {"Ta1": 2.66, "F2": -0.73, "H3": 0.71, "F4": -0.67, "F5": -0.73, "F6": -0.65, "F7": -0.7, "N8": -1.42, "H9": 0.37}, "work_function_eV": {"clean": 4.28, "with_it": 5.62}, "d_band_centre_of_the_bonded_atoms_when_clean_eV": 0.9, "largest_move_of_a_slab_atom_Å": 0.16, "wavenumbers_cm-1": "6i 37 72 75 116 130 143 166 180 213 217 261 323 351 368 392 448 460 522 563 572 612 700 814 1015 3266 3700", "structure_Å": "Ta1 0.00 0.00 1.61; F2 -1.25 -2.51 4.47; H3 -1.13 -1.61 4.22; F4 -0.70 -0.11 3.40; F5 -2.02 0.62 1.25; F6 1.66 0.34 2.45; F7 -0.99 -1.82 1.46; N8 0.25 1.77 0.67; H9 1.08 2.17 1.15; Ta(s) 0.73 0.66 -1.23; Ta(s) -0.57 -1.99 -0.55; N(s) 1.15 -0.98 0.16; Ta(s) -2.73 0.60 -0.76; Ta(s) -0.56 3.33 -0.52"}}, "notes": ["HF* has no energy, as it relaxed to F* + H*.", "In RPBE the top lies below the reactants or the products, so the barrier is only the rise to the higher of those."], "doubts": ["Some of these results are doubtful; see the notes after them."], "notes_on_the_results": {"doubts": ["Ta(HF)(NH)F4* is 0.25 eV higher in rev-vdW-DF2 in the lowest pose found with no bond past the usual limit.", "No minimum was found for HF on this face, so the barrier leaves out the products. With HF as a gas they lie 0.29 eV above the reactants in rev-vdW-DF2, and 0.26 eV above this top, so freeing it takes at least that much more."]}, "run_times": ["a search for a fragment's poses with the learned potential PET-MAD (105 atoms): 874 s on 16 vCPUs (Intel Xeon).", "a search for a step's saddles with the learned potential PET-MAD (105 atoms): 969 s on 16 vCPUs (AMD EPYC).", "rev-vdW-DF2 search for a saddle and its ends in our DFT code, with the learned potential PET-MAD choosing the steps, 2 runs (105 atoms): 632 to 3,004 s each on 16 vCPUs (AMD EPYC).", "rev-vdW-DF2 relaxation of a slab in our DFT code (96 atoms): 72 s on 16 vCPUs (AMD EPYC).", "rev-vdW-DF2 single point on a slab in our DFT code, with a search for lower electronic states, 3 runs (96 to 105 atoms): 88 to 674 s each on 16 vCPUs (AMD EPYC, Intel Xeon).", "r²SCAN+rVV10 single point on a slab in our DFT code, with a search for lower electronic states, 2 runs (96 to 105 atoms): 280 to 365 s each on 16 vCPUs (AMD EPYC).", "optB88-vdW single point on a slab in our DFT code, with a search for lower electronic states, 2 runs (96 to 105 atoms): 127 to 355 s each on 16 vCPUs (Intel Xeon).", "RPBE single point on a slab in our DFT code, with a search for lower electronic states, 2 runs (96 to 105 atoms): 103 to 158 s each on 16 vCPUs (AMD EPYC, Intel Xeon).", "searches for saddles and their ends with a learned potential, and not DFT (105 atoms): 55 s on one shared H100.", "rev-vdW-DF2 force constants of an adsorbate by finite differences in our DFT code, 2 runs (105 atoms): 807 to 931 s each on 16 vCPUs (AMD EPYC)."]}